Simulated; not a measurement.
{"material": "Al0.67Sc0.33N with As on 4.17% of the anion sites, stress-free", "series": ["Wurtzites with 2 As on anion sites, in a cell of 48 formula units, stress-free: the host changes", "Al0.67Sc0.33N with n As on anion sites, in a cell of 48 formula units, stress-free: the number n changes"], "method": "Plane-wave PAW DFT in our DFT code, with static nuclei, in a neutral periodic cell of 48 formula units, Al32Sc16N46As2. Structures were searched with the learned potential PET-MAD, which also proposed the steps, and relaxed on r²SCAN+rVV10's forces at the k-point (¼, ¼, ¼). Values in r²SCAN, PBEsol and LDA are each relaxed again in that functional, on its own lattice, and HSE06's are single points on the r²SCAN+rVV10 structures. Energies, gaps and charges are taken on four k-points that include Γ, after a search for lower electronic states, which also tries spin in the main method, and in the others if the gap is narrow. A gap is between the last filled and the first empty level there, a defect's included. The smooth cutoff is centred at 570 eV, or 510 eV in HSE06. The cell's size and c/a are free, and it keeps its hexagonal shape. The cations are in one fixed quasi-random arrangement. Coordinations are Hoppe's effective ones, with their weighted bond lengths. The dopants' and vacancies' sites aren't searched again in the reversed state, so it can differ in energy. Uniform reversal is a climbing elastic band on which the columns of atoms along c are held in step. The atoms are otherwise free. A barrier is its top over the starting state. That top wasn't tested for a second unstable direction, so a lower way may lie beside it. The polarisation is half the charge that a reversal moves along c, by Berry phases. Those phases, and the images' and the reversed state's energies, are at (¼, ¼, ¼). The steepest slope is the field along c at which the band's own path would run downhill throughout. Nothing is relaxed in a field, so it only estimates the intrinsic coercive field. Real films switch by nuclei and moving walls, at lower fields. The free path holds no atoms, and its barrier depends on the cell's size. It was searched with PET-MAD, on which its way between the saddles rests. The other methods have only the saddle that is highest in the main one.", "known_errors": ["The checks against measurements give mean differences, for r²SCAN+rVV10 unless another method is named. Our marks were set beforehand. A value's is in brackets, and changes between compositions or stresses have to be within 50% of their size, with 80% going the right way.", "The polarisation, against the remanent one of AlScN, AlBN, AlYN, AlGdN, GaScN and ZnMgO films: 7% off on 15 values (mark 10%); the changes are 37% off; 6 of 6 go the right way. This met our marks.", "The steepest slope of a uniform reversal's energy against its polarisation, in stress-free cells, against alloy films' coercive fields: 4.0 times as large on 9 values (mark 50%). This missed our marks. In clamped AlScN it's 6 times. Films switch by nuclei and moving walls.", "That slope's relative changes, against those of coercive fields: the changes are 39% off; 12 of 14 go the right way. This met our marks.", "Barriers have no measured values. Other dopants weren't checked, nor the effects of vacancies.", "VASP's r²SCAN+rVV10 differs by 1% on 6 barriers (of 228 meV per formula unit on average).", "In undoped crystals, on 24 barriers (of 409 meV per formula unit on average), the differences from the RPA are 3% for r²SCAN+rVV10, 4% for r²SCAN, 8% for PBEsol, 4% for LDA and 2% for HSE06.", "The free path is searched twice, the second time harder, and the lower sound one is kept. ", "Our DFT code warns that the Berry phases' mesh is coarse, but 2×2×4 k-points changed 7 polarisations by 0.2% at most.", "Another quasi-random arrangement of the dopants changed 12 uniform barriers by 4% on average, and 19 meV per formula unit at most."], "starting_state": {"r²SCAN+rVV10": {"a_A": 3.288, "c_A": 5.078, "c_over_a": 1.544, "mean_u": 0.392, "least_and_most_buckling_of_a_column_A": [0.05, 0.69], "volume_per_cation_site_A3": 23.77, "by_element": {"Al": {"coordination": 3.8, "bond_A": 1.91, "bader_charge_e": 2.48}, "Sc": {"coordination": 3.9, "bond_A": 2.096, "bader_charge_e": 1.87}, "N": {"coordination": 3.8, "bond_A": 1.949, "bader_charge_e": -2.29}, "As": {"coordination": 4.7, "bond_A": 2.427, "bader_charge_e": -2.01}}}, "gap_eV": {"r²SCAN+rVV10": 2.51, "HSE06": 3.18}}, "uniform_reversal": {"by the layered hexagonal structure": {"motion": "Each buckled layer flattens, and buckles the other way.", "barrier_meV_per_formula_unit": {"r²SCAN+rVV10": 152.7, "r²SCAN": 162.5, "PBEsol": 117.4, "LDA": 111.0, "HSE06": 152.9}, "polarisation_uC_per_cm2": {"r²SCAN+rVV10": 110.1, "r²SCAN": 110.4, "PBEsol": 109.2, "LDA": 110.3}, "steepest_slope_as_a_field_there_and_back_MV_per_cm": {"r²SCAN+rVV10": [29.4, 31.0], "r²SCAN": [31.2, 32.4], "PBEsol": [25.2, 24.9], "LDA": [25.7, 26.2]}, "reversed_state's_energy_meV_per_formula_unit": {"r²SCAN+rVV10": 3.2, "r²SCAN": 3.2, "PBEsol": 3.3, "LDA": 3.5}, "r²SCAN+rVV10": {"anions'_mean_travel_against_the_cations_A": 1.098, "effective_charge_of_an_anion_over_that_travel_e": -2.98, "images": {"charge_switched_uC_per_cm2": [0.0, 7.2, 15.7, 30.6, 55.7, 89.6, 118.1, 139.9, 172.0, 194.7, 206.0, 213.6, 220.3], "energy_meV_per_formula_unit": [0.0, 14.8, 53.7, 93.4, 133.2, 148.4, 149.2, 152.5, 133.6, 91.3, 51.1, 14.8, 3.2], "largest_force_left_eV_per_A": 0.07}}, "top": {"r²SCAN+rVV10": {"a_A": 3.46, "c_A": 4.375, "c_over_a": 1.264, "mean_u": 0.5262, "least_and_most_buckling_of_a_column_A": [-0.14, -0.01], "volume_per_cation_site_A3": 22.68, "by_element": {"Al": {"coordination": 4.1, "bond_A": 1.956, "bader_charge_e": 2.5}, "Sc": {"coordination": 4.6, "bond_A": 2.133, "bader_charge_e": 1.86}, "N": {"coordination": 4.2, "bond_A": 1.998, "bader_charge_e": -2.3}, "As": {"coordination": 4.9, "bond_A": 2.435, "bader_charge_e": -1.94}}}, "gap_eV": {"r²SCAN+rVV10": 1.82, "HSE06": 2.54}}}}, "lowest_free_path_found": {"search": "PET-MAD relaxed 10 paths, towards 1 reversed state. The one that was kept, by its r²SCAN+rVV10 top, began as the route by the layered hexagonal structure, taken by single columns. It has 19 high summits in PET-MAD, of which r²SCAN+rVV10 refined 1.", "barrier_meV_per_formula_unit": {"r²SCAN+rVV10": 63.2, "r²SCAN": 58.9, "PBEsol": 64.0, "LDA": 67.8, "HSE06": 57.7}, "r²SCAN+rVV10": {"barrier_eV_per_cell": 3.03, "barrier_over_the_lowest_uniform_one": 0.41, "columns_at_the_top": {"under a fifth of the way": 10, "on their way": 2, "over four fifths of the way": 12}}, "top": {"r²SCAN+rVV10": {"a_A": 3.293, "c_A": 5.166, "c_over_a": 1.569, "mean_u": 0.5065, "least_and_most_buckling_of_a_column_A": [-0.7, 0.69], "volume_per_cation_site_A3": 24.26, "by_element": {"Al": {"coordination": 3.8, "bond_A": 1.901, "bader_charge_e": 2.48}, "Sc": {"coordination": 3.9, "bond_A": 2.103, "bader_charge_e": 1.89}, "N": {"coordination": 3.7, "bond_A": 1.942, "bader_charge_e": -2.3}, "As": {"coordination": 4.6, "bond_A": 2.406, "bader_charge_e": -2.04}}}, "gap_eV": {"r²SCAN+rVV10": 2.49, "HSE06": 3.18}}}, "changes": {"from": "AlN with Sc on 33.3% of the cation sites, stress-free", "the barrier to uniform reversal by the layered hexagonal structure, in meV per formula unit": {"r²SCAN+rVV10": 70.9, "r²SCAN": 71.3, "PBEsol": 64.7, "LDA": 65.0, "HSE06": 72.6, "methods_agree_on_the_sign": "yes"}, "the barrier on the lowest free path found, in meV per formula unit": {"r²SCAN+rVV10": 3.2, "r²SCAN": 0.8, "HSE06": 0.8, "methods_agree_on_the_sign": "too close to tell"}, "the polarisation that reverses by the layered hexagonal structure, in μC/cm²": {"r²SCAN+rVV10": -0.4, "r²SCAN": -0.9, "PBEsol": 0.8, "LDA": 1.7, "methods_agree_on_the_sign": "no"}}, "r²SCAN+rVV10_structure_at_the_top_by_the_layered_hexagonal_structure": {"cell_A": [[10.381, 0.0, 0.0], [0.0, 11.987, 0.0], [0.0, 0.0, 8.749]], "fractional_positions": {"Al": "0.9942 0.0098 0.9657; 0.1560 0.2569 0.9614; 0.9976 0.1643 0.2112; 0.9749 0.0038 0.4655; 0.1491 0.2728 0.4729; 0.9960 0.1680 0.7214; 0.1535 0.4244 0.7143; 0.9935 0.6713 0.2229; 0.1368 0.9101 0.2087; 0.9869 0.5046 0.4641; 0.9907 0.6660 0.7057; 0.1314 0.9087 0.7207; 0.3279 0.1948 0.2122; 0.5053 0.4158 0.2150; 0.5049 0.2537 0.4607; 0.3368 0.4961 0.9610; 0.5121 0.7397 0.9642; 0.5394 0.8947 0.2424; 0.5188 0.7344 0.4651; 0.5447 0.8931 0.6841; 0.8328 0.2453 0.9566; 0.6748 0.1609 0.2287; 0.6774 0.9969 0.4604; 0.8356 0.2437 0.4758; 0.6710 0.1602 0.7043; 0.8361 0.4118 0.7107; 0.6711 0.4960 0.9640; 0.8385 0.9208 0.2139; 0.6761 0.4926 0.4683; 0.8320 0.7556 0.4662; 0.6823 0.6598 0.7103; 0.8358 0.9203 0.7159", "Sc": "0.1620 0.4212 0.2179; 0.9920 0.5002 0.9650; 0.1627 0.7492 0.9667; 0.1600 0.7529 0.4676; 0.3358 0.9945 0.9760; 0.5117 0.2512 0.9790; 0.2211 0.0611 0.4715; 0.3324 0.1996 0.7231; 0.5142 0.4181 0.7210; 0.3410 0.6657 0.2171; 0.3381 0.4901 0.4733; 0.3406 0.6703 0.7179; 0.6663 0.9977 0.9707; 0.8316 0.4029 0.2219; 0.8320 0.7551 0.9645; 0.6801 0.6558 0.2221", "N": "0.9928 0.0059 0.2260; 0.1531 0.2472 0.2340; 0.0090 0.1621 0.4861; 0.1446 0.4263 0.4833; 0.9888 0.0073 0.7349; 0.1411 0.2651 0.7311; 0.9969 0.1721 0.9755; 0.1712 0.4180 0.9749; 0.9891 0.5127 0.2334; 0.1537 0.7524 0.2272; 0.9844 0.6630 0.4771; 0.1174 0.9162 0.4856; 0.9916 0.5043 0.7225; 0.1489 0.7488 0.7268; 0.9947 0.6670 0.9834; 0.1471 0.9235 0.9766; 0.5047 0.2522 0.2337; 0.3226 0.2190 0.4791; 0.5201 0.4121 0.4787; 0.5224 0.2463 0.7295; 0.3200 0.1836 0.9828; 0.5047 0.4262 0.9812; 0.3447 0.4897 0.2284; 0.5143 0.7416 0.2313; 0.3486 0.6677 0.4789; 0.5577 0.8840 0.4689; 0.3241 0.4903 0.7301; 0.5268 0.7408 0.7293; 0.3458 0.6593 0.9742; 0.5080 0.8951 0.9906; 0.6794 0.9992 0.2345; 0.8380 0.2313 0.2452; 0.6665 0.1617 0.4727; 0.8357 0.4086 0.4848; 0.6768 0.9998 0.7218; 0.8321 0.2442 0.7166; 0.6824 0.1682 0.9902; 0.8232 0.4020 0.9727; 0.6631 0.4858 0.2325; 0.8431 0.7632 0.2374; 0.6805 0.6534 0.4817; 0.8327 0.9186 0.4818; 0.6875 0.5021 0.7297; 0.8348 0.7553 0.7185; 0.6688 0.6536 0.9755; 0.8440 0.9253 0.9788", "As": "0.3460 0.9954 0.2615; 0.3459 0.9870 0.6881"}}, "run_times": ["one route's r²SCAN+rVV10 relaxations and elastic bands in our DFT code, with starts and steps from PET-MAD (96 atoms): 838 s on 8 vCPUs (AMD EPYC 9755).", "a search for paths with PET-MAD, and its r²SCAN+rVV10 saddles in our DFT code, 2 runs (96 atoms): 2,061 to 4,617 s each on 16 vCPUs (Intel Xeon 6975P-C).", "r²SCAN+rVV10 single points in our DFT code, with a search for lower electronic states and Bader charges (96 atoms): 1,011 s on 8 vCPUs (AMD EPYC 9755).", "the phases, bands and saddle relaxed again in r²SCAN, in our DFT code, with steps from PET-MAD (96 atoms): 513 s on 8 vCPUs (AMD EPYC 9755).", "r²SCAN single points in our DFT code, with a search for lower electronic states (96 atoms): 430 s on 8 vCPUs (AMD EPYC 9755).", "the phases, bands and saddle relaxed again in PBEsol, in our DFT code, with steps from PET-MAD (96 atoms): 518 s on 8 vCPUs (AMD EPYC 9755).", "PBEsol single points in our DFT code, with a search for lower electronic states (96 atoms): 154 s on 8 vCPUs (AMD EPYC 9755).", "the phases, bands and saddle relaxed again in LDA, in our DFT code, with steps from PET-MAD (96 atoms): 399 s on 8 vCPUs (AMD EPYC 9755).", "LDA single points in our DFT code, with a search for lower electronic states (96 atoms): 142 s on 8 vCPUs (AMD EPYC 9755).", "HSE06 single points in our DFT code, with a search for lower electronic states (96 atoms): 51 s on one H100.", "r²SCAN+rVV10 single points in our DFT code, with a search for lower electronic states and Berry phases (96 atoms): 515 s on 8 vCPUs (AMD EPYC 9755).", "r²SCAN single points in our DFT code, with a search for lower electronic states and Berry phases (96 atoms): 442 s on 8 vCPUs (AMD EPYC 9755).", "PBEsol single points in our DFT code, with a search for lower electronic states and Berry phases (96 atoms): 120 s on 8 vCPUs (AMD EPYC 9755).", "LDA single points in our DFT code, with a search for lower electronic states and Berry phases (96 atoms): 124 s on 8 vCPUs (AMD EPYC 9755)."]}